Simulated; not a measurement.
{"formula": "Na3LiNp2N6", "space_group": "C2/m", "property": "spin–orbit splittings at the band edges", "method": {"name": "r²SCAN with spin–orbit coupling", "program": "dft", "known_error": "In our tests on 11 semiconductors with no atom heavier than tellurium, r²SCAN's split-off energies were typically 5% under the measured ones (in Carrier and Wei, arXiv:cond-mat/0403409), while its gaps are usually too narrow, and its spin splittings have had only one test against measurement (Sakano et al., arXiv:1205.3005)."}, "notes": ["The bands, and so the gap, were made self-consistent with spin–orbit coupling, with no atom moved.", "The crystal has an inversion, which with time reversal keeps every level twofold, so no band's spins are split.", "Coordinates of k are in the reciprocal axes of the conventional cell.", "The remaining notes are on the crystal's structure and ground state.", "With spin–orbit coupling a gap in r²SCAN is usually too narrow, so it needn't be nearer the real one than the gap without."], "values": {"r²SCAN_gap_without_the_coupling_eV": 0.74, "r²SCAN_gap_with_the_coupling_eV": 0.46, "valence_top_at": "near k = (0.62, 0, −0.27)", "conduction_bottom_at": "zone-boundary point k = (0, 0, 0.5)", "valence_spin_splitting_meV": 0, "valence_spin_splitting_coefficient_α_eV_Å": 0, "conduction_spin_splitting_meV": 0, "conduction_spin_splitting_coefficient_α_eV_Å": 0}, "structure": {"cell": {"a": 6.071, "b": 9.658, "c": 6.007, "beta": 112.73}, "sites": [["Na", "2a", 0, 0, 0], ["Na", "4g", 0, 0.3439, 0], ["Li", "2d", 0, 0.5, 0.5], ["Np", "4h", 0, 0.1707, 0.5], ["N", "4i", 0.1858, 0, 0.7006], ["N", "8j", 0.2341, 0.311, 0.6881]], "relaxed_in": "r²SCAN", "starting_structure": "a calculated one from the Alexandria database"}, "ground_state": {"method": "r²SCAN", "program": "dft", "energy_above_hull_meV_per_atom": 94, "magnetic_order": "none"}, "notes_on_the_results": {"notes": ["Without the coupling, the conduction edge at the zone-boundary point k = (0, 0, 0.5) has three levels within 579 meV. With it, the second pair of levels there lies 512 meV higher than the first, and the third 821 meV higher. The closest fit to one threefold level has a split-off energy of 485 meV. That doesn't count as a value, since they may be unrelated f levels of Np.", "Without the coupling, the valence edge isn't a threefold level that lies clear of the other bands, so it gets no split-off energy.", "The remaining notes are on the crystal's structure and ground state.", "At its size, the gap in r²SCAN is typically 20 to 40% too narrow, by our tests, and can be under half the real one."]}, "run_times": {"this_property": ["r²SCAN+SOC single point with band energies (12 atoms, 100 k-points, with a search for the band edges over many further k-points): 2.2 min on 16 vCPUs (Intel Xeon)."]}}